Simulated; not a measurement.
{"formula": "YRhIrGa2", "space_group": "I-4m2", "property": "Bader charges", "method": {"name": "r²SCAN, with Bader's analysis of the density", "program": "our DFT code", "known_error": "In our tests on over 100 crystals, our DFT code's and VASP's mean charges of an element differed by 0.01 e in the median, and by about 0.3 e at most, in perchlorates, where our DFT code's match a calculation with all the electrons."}, "notes": ["A Bader charge is not an oxidation state: in a salt it's usually smaller, and in an alloy it also counts how the atoms share the space.", "Our own script averages the atoms' charges, and gives any maximum of the density on a bond between two like atoms of a non-metal or metalloid to those atoms.", "Electrons between the atoms, as in an electride, count as an atom's unless the density has a maximum there.", "The values leave out spin–orbit coupling."], "values": {"mean_charges_e": {"Y": 1.84, "Rh": -0.79, "Ir": -1.25, "Ga": 0.1}, "mean_basin_volumes_Å3": {"Y": 15.5, "Rh": 19.7, "Ir": 23.0, "Ga": 15.1}}, "structure": {"cell": {"a": 4.227, "c": 9.888}, "sites": [["Y", "2a", 0, 0, 0], ["Rh", "2c", 0, 0.5, 0.25], ["Ir", "2d", 0, 0.5, 0.75], ["Ga", "4e", 0, 0, 0.3744]], "relaxed_in": "r²SCAN", "starting_structure": "a calculated one from the Alexandria database"}, "ground_state": {"method": "r²SCAN", "program": "our DFT code", "energy_above_hull_meV_per_atom": 13, "magnetic_order": "none"}, "run_times": {"this_property": ["Our DFT code, r²SCAN single point with Bader charges (5 atoms, 972 k-points): 18 s on 4 vCPUs (AMD EPYC)."]}}